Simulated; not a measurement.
{"series": "MoN(CO)2*, on the clean faces of conductors", "what_changes": "the face", "about": "These values are gathered from the members' own records, and the series may have further members that aren't given here. A pair of members is compared in the methods that have both. The methods disagree on it if two put it in opposite orders, each by more than any stated margin, and it's otherwise too close to tell if one is within that margin. Signs are counted likewise. A percentage is null where the mean size is within the margin. Agreement between methods doesn't show that they're right.", "quantities": [{"quantity": "the energy of Mo(solid) + 2 CH4(g) + 2 H2O(g) + NH3(g) → MoN(CO)2* + 7.5 H2(g), in eV", "methods_and_checks": ["Plane-wave PAW DFT. rev-vdW-DF2 made the structures and vibrations, from starts that learned potentials proposed, and r²SCAN+rVV10, optB88-vdW and RPBE are single points on those structures. optB88-vdW is close kin to rev-vdW-DF2, so their agreement shows little, and RPBE has no dispersion, so it binds large fragments too weakly. A star marks what is adsorbed. Each fragment is alone in its cell on a clean face, where a film that grows is crowded and rough. Energies are electronic, with no zero-point energy unless they say so. Against 9 binding energies of H, O and small molecules on Ru, Rh and Ir, derived from measurements, the mean absolute error was 0.33 eV (29% of the mean size) in rev-vdW-DF2, 0.49 (43%) in r²SCAN+rVV10, 0.33 (29%) in optB88-vdW and 0.29 (25%) in RPBE. In rev-vdW-DF2, all of them were too strong. RPBE's error is mostly that of NH₃ and two alkanes, which it binds too weakly or not at all. In rev-vdW-DF2, 7 differences between them of over 0.2 eV (0.61 on average) were 25% off, and 100% had the right sign. So rev-vdW-DF2 missed our pass mark (0.2 eV and 25%, with differences under 50% off and 85% right in sign). Trends between faces are barely tested. No measured case had a halogen, a precursor or a large ligand, or was on Mo or a compound. In all 26 whole reactions that were checked against tabulated enthalpies (of metal halides, carbonyls and RuO₄), all four methods put the way from the gaseous precursor to the film too far uphill, by a mean 1.6 to 1.9 eV a molecule (47% to 57% of the mean size). Their spread doesn't show this error, and how it's shared among the steps is unknown."], "members": [{"member": "Mo(110)", "rev-vdW-DF2": 0.81, "r²SCAN+rVV10": 1.16, "optB88-vdW": 0.68, "RPBE": 2.29}, {"member": "β-Mo₂N(001)", "note": "In DFT 1 of its 5 starts didn't stay whole, and the lowest of those became MoN(CO)* + CO*, so this minimum may be a high and short-lived one, whose energy is no guide to how strongly the face binds it.", "rev-vdW-DF2": 2.61, "r²SCAN+rVV10": 2.89, "optB88-vdW": 2.31, "RPBE": 4.17}], "agreement": {"margin": 0.05, "all methods but RPBE": {"on_each_member's_sign": {"agree": 2, "disagree": 0}, "on_each_pair's_order": {"agree": 1, "disagree": 0}}, "all methods": {"on_each_member's_sign": {"agree": 2, "disagree": 0}, "on_each_pair's_order": {"agree": 1, "disagree": 0}}, "r²SCAN+rVV10 against rev-vdW-DF2": {"on_each_member's_sign": {"agree": 2, "disagree": 0}, "on_each_pair's_order": {"agree": 1, "disagree": 0}, "mean_difference": 0.315, "mean_absolute_difference_as_percent_of_the_mean_size": 18.4, "mean_absolute_difference_in_changes_between_members_as_percent_of_their_mean_size": 3.9}, "optB88-vdW against rev-vdW-DF2": {"on_each_member's_sign": {"agree": 2, "disagree": 0}, "on_each_pair's_order": {"agree": 1, "disagree": 0}, "mean_difference": -0.215, "mean_absolute_difference_as_percent_of_the_mean_size": 12.6, "mean_absolute_difference_in_changes_between_members_as_percent_of_their_mean_size": 9.4}, "RPBE against rev-vdW-DF2": {"on_each_member's_sign": {"agree": 2, "disagree": 0}, "on_each_pair's_order": {"agree": 1, "disagree": 0}, "mean_difference": 1.52, "mean_absolute_difference_as_percent_of_the_mean_size": 88.9, "mean_absolute_difference_in_changes_between_members_as_percent_of_their_mean_size": 4.4}}}]}